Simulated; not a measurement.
{"formula": "BaCu4SbP2", "space_group": "P4/mmm", "property": "Bader charges", "method": {"name": "r²SCAN, with Bader's analysis of the density", "program": "our DFT code", "known_error": "In our tests on over 100 crystals, our DFT code's and VASP's mean charges of an element differed by 0.01 e in the median, and by about 0.3 e at most, in perchlorates, where our DFT code's match a calculation with all the electrons."}, "notes": ["A Bader charge is not an oxidation state: in a salt it's usually smaller, and in an alloy it also counts how the atoms share the space.", "Our own script averages the atoms' charges, and gives any maximum of the density on a bond between two like atoms of a non-metal or metalloid to those atoms.", "Electrons between the atoms, as in an electride, count as an atom's unless the density has a maximum there.", "The values leave out spin–orbit coupling."], "values": {"mean_charges_e": {"Ba": 1.36, "Cu": 0.16, "Sb": -0.08, "P": -0.95}, "mean_basin_volumes_Å3": {"Ba": 25.6, "Cu": 14.0, "Sb": 24.7, "P": 22.8}}, "structure": {"cell": {"a": 4.017, "c": 9.4}, "sites": [["Ba", "1a", 0, 0, 0], ["Cu", "4i", 0, 0.5, 0.3131], ["Sb", "1b", 0, 0, 0.5], ["P", "2h", 0.5, 0.5, 0.1977]], "relaxed_in": "r²SCAN", "starting_structure": "a calculated one from the Alexandria database"}, "ground_state": {"method": "r²SCAN", "program": "our DFT code", "energy_above_hull_meV_per_atom": 54, "magnetic_order": "none"}, "run_times": {"this_property": ["Our DFT code, r²SCAN single point with Bader charges (8 atoms, 576 k-points): 23 s on 4 vCPUs (AMD EPYC)."]}}